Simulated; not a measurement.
{"formula": "CsKTcF6", "space_group": "P-31c", "property": "relaxed structure and formation energy", "method": {"name": "r²SCAN", "program": "dft", "known_error": "On oxides and halides in our tests, it missed measured formation enthalpies by 0.07 eV per atom and volumes by 1% on average. Its competing phases and elements may have used any of our builds. Put on one zero, their energies agreed within 0.13 meV per atom in nine of ten, but about one magnetic run in fifty ended in another state."}, "notes": ["A learned potential took the relaxation's first steps, and DFT finished it. No distortion of lower symmetry was looked for, except any that an order of spins or orbitals brings, so the crystal may be unstable against one.", "The hull is built from a list of measured and predicted phases of these elements, in the same method. Most of those were relaxed by a learned potential and then loosely by DFT, which in a few left the potential's cell as it was.", "In our tests the cohesive energies of 22 transition metals missed by 0.4 eV per atom on average, and a compound carries its elements' errors in proportion.", "The density takes Tc's mass number as 98.", "The formation energy is relative to bcc Cs, bcc K, hcp Tc and F₂ molecules.", "Our list of phases has no other structure of this formula, so none was compared.", "Technetium has no stable isotope, so this crystal is radioactive.", "r²SCAN can choose the wrong magnetic order, or give one to a crystal that really has none."], "caution": "Some of these results are doubtful; see the notes after them.", "values": {"formation_energy_eV_per_atom": -2.833, "energy_above_hull_meV_per_atom": 42, "cohesive_energy_eV_per_atom": 4.28, "band_gap_eV": 2.92, "gap_is_direct": false, "least_direct_gap_eV": 4.31, "density_g_per_cm3": 3.17, "volume_Å3_per_atom": 22.32, "magnetic_order": "ferromagnetic", "kind_of_order_is_decided_in_this_method": false, "net_moment_μB_per_formula_unit": 3.0, "dimensions_of_bonding": 3, "is_polar": false, "nearest_neighbours_Å": {"Tc–F": 1.95, "K–F": 2.64, "Cs–F": 3.01}, "neighbours": {"Cs": "6 F at 3.01 Å [CsF₆ octahedron]", "K": "6 F at 2.64 Å", "Tc": "6 F at 1.95 Å [TcF₆ octahedron]", "F": "1 Tc at 1.95 Å, 1 K at 2.64 Å and 1 Cs at 3.01 Å"}, "shortest_distances_of_other_pairs_Å": {"K–Tc": 3.67}, "lowest_mixture_of_other_formulas": [{"formula": "Cs2TcF6", "space_group": "P-3m1", "share_of_atoms": 0.5, "formation_energy_eV_per_atom": -2.886, "structure_is_from": "the Materials Project"}, {"formula": "K2TcF6", "space_group": "P-3m1", "share_of_atoms": 0.5, "formation_energy_eV_per_atom": -2.863, "structure_is_from": "the Materials Project"}], "energy_above_that_mixture_meV_per_atom": 42}, "structure": {"cell": {"a": 6.364, "c": 11.454}, "sites": [["Cs", "2b", 0, 0, 0], ["K", "2c", "1/3", "2/3", 0.25], ["Tc", "2d", "2/3", "1/3", 0.25], ["F", "12i", 0.0792, 0.4168, 0.6539]], "relaxed_in": "r²SCAN", "before_relaxation": {"source": "a calculated one from the Alexandria database", "space_group": "P-31c", "cell": {"a": 6.564, "c": 10.621}, "sites": [["Cs", "2b", 0, 0, 0], ["K", "2c", "1/3", "2/3", 0.25], ["Tc", "2d", "2/3", "1/3", 0.25], ["F", "12i", 0.0805, 0.4203, 0.6466]]}}, "notes_on_the_results": {"notes": ["The lowest orders that were compared lie within 1 meV per magnetic atom of each other, so in this method the crystal would order only below about 10 K, if at all, unless other pairs of spins couple more strongly.", "The magnetic order is undecided, since the lowest states are too close to rank with confidence.", "The band gap runs from the top of the valence bands at Γ in the majority spin to the bottom of the conduction bands at Γ in the other. The least direct gap within one spin lies at M.", "Without a U, the gap in r²SCAN of a compound with moments on an open d shell can be several times too narrow."]}, "run_times": {"relaxation_and_ground_state": ["The learned potential PET-MAD, first guess at the structure, which DFT may not use (18 atoms): 13 s on 4 vCPUs (AMD EPYC).", "r²SCAN single point, 6 runs (18 atoms): from 19 s (32 k-points, light settings) to 51 s (81 k-points, spin-polarised, light settings) on 4 vCPUs (Intel Xeon), summing to 3.1 min.", "r²SCAN single point, 11 runs (spin-polarised): from 7 s (36 atoms, 16 k-points, light settings) to 51 s (36 atoms, 48 k-points, light settings) on 16 vCPUs, summing to 3.6 min.", "r²SCAN relaxation, 3 runs (spin-polarised): from 15 s (18 atoms, 32 k-points, 5 steps) to 30 s (36 atoms, 12 k-points, 6 steps) on 16 vCPUs (Intel Xeon), summing to 63 s.", "r²SCAN single point with band energies, 2 runs (18 atoms, 144 k-points, spin-polarised): 20 s (bands at 34 k-points) and 33 s (bands at 38 k-points) on 16 vCPUs (Intel Xeon).", "Together these used 1.7 vCPU-hours."]}}